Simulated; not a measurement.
{"formula": "Au(O2)F", "space_group": "C222_1", "property": "spin–orbit splittings at the band edges", "method": {"name": "r²SCAN with spin–orbit coupling", "program": "dft", "known_error": "In our tests on 11 semiconductors with no atom heavier than tellurium, r²SCAN's split-off energies were typically 5% under the measured ones (in Carrier and Wei, arXiv:cond-mat/0403409), while its gaps are usually too narrow, and its spin splittings have had only one test against measurement (Sakano et al., arXiv:1205.3005)."}, "notes": ["The bands, and so the gap, were made self-consistent with spin–orbit coupling, with no atom moved.", "Coordinates of k are in the reciprocal axes of the conventional cell."], "caution": "Some of these results are doubtful; see the notes after them.", "structure": {"cell": {"a": 6.755, "b": 7.64, "c": 4.171}, "sites": [["Au", "4a", 0.2246, 0, 0], ["O", "8c", 0.0952, 0.3643, 0.7847], ["F", "4b", 0, 0.1277, 0.25]], "relaxed_in": "r²SCAN+rVV10", "starting_structure": "a calculated one from the Alexandria database"}, "values": {"r²SCAN_gap_without_the_coupling_eV": 1.01, "r²SCAN_gap_with_the_coupling_eV": 0.93, "valence_top_at": "near k = (0.89, 0, 0)", "conduction_bottom_at": "near k = (0.2, 0.01, 0)", "valence_spin_splitting_meV": 97, "valence_spin_splitting_coefficient_α_eV_Å": 0.49, "conduction_spin_splitting_meV": 87}, "ground_state": {"method": "r²SCAN+rVV10", "program": "dft", "energy_above_hull_meV_per_atom": 145, "magnetic_order": "none"}, "notes_on_the_results": {"notes": ["r²SCAN's gap with the coupling, 0.93 eV, is well under HSE06's with spin–orbit coupling, 1.80, which can make the spin splittings many times too large.", "Without the coupling, neither edge is a threefold level that lies clear of the other bands, so no split-off energy is given.", "Spins at the valence edge: the band's two branches lie 97 meV apart. The edge lies 0.103 Å⁻¹ from the zone-boundary point k = (0, 1, 0), where time reversal makes them meet, and 30 meV higher than the band there. Near that point they part by 2αk, with a linear coefficient α of 0.49 eV Å along [1 0 0], 0.28 along [0 0 1], and 0.12 at right angles to both. The spins point towards the point or away from it, in a radial pattern, one way where k lies along [1 0 0] and the other way where it lies across that. Their component along any one axis makes up at most 76% of their squared length, with each direction of k weighted by its splitting squared. But the spin–orbit field that splits the branches keeps less to one axis than the spins do, since they follow it more fully along some axes than along others. The field's share, which is the largest α² over the sum of α² along α's three principal axes, is 72%, and counts as the overall share. Rashba's pattern makes up 0% of the spins' squared length, with the same weights.", "Spins at the conduction edge: the band's two branches lie 87 meV apart. The edge lies 0.183 Å⁻¹ from Γ, where time reversal makes them meet, and 150 meV lower than the band there. That is more than the splitting, so the edge has been moved by something else, and no linear coefficient describes it. Close to Γ the band's branches part by 2αk, with α of 0.93 eV Å along [1 0 0], 0.35 along [0 0 1], and next to nothing at right angles to both, which doesn't count as the edge's.", "The remaining notes are on the crystal's structure and ground state.", "In our tests on compounds of Rh, Ir, Pd, Pt or Au with oxygen or a halogen, so narrow a gap in r²SCAN+rVV10 was typically 45 to 65% narrower than HSE06's, which may itself be too wide."]}, "run_times": {"this_property": ["r²SCAN single point, 2 runs (8 atoms): 9 s (90 k-points) and 26 s (360 k-points) on 4 vCPUs (Intel Xeon).", "r²SCAN single point with band energies, 3 runs (8 atoms, 90 k-points): from 11 s (bands at 7 k-points) to 28 s (bands at 119 k-points) on 4 vCPUs (Intel Xeon), summing to 53 s.", "r²SCAN+SOC single point with band energies (8 atoms, 90 k-points, with a search for the band edges over many further k-points): 16 s on 16 vCPUs (AMD EPYC).", "Together these used 10 vCPU-minutes."]}}